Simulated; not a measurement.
{"formula": "Zr3WFe8", "space_group": "R3m", "property": "Bader charges", "method": {"name": "r²SCAN, with Bader's analysis of the density", "program": "our DFT code", "known_error": "In our tests on over 100 crystals, our DFT code's and VASP's mean charges of an element differed by 0.01 e in the median, and by about 0.3 e at most, in perchlorates, where our DFT code's match a calculation with all the electrons."}, "notes": ["Sites are numbered by element in the order of the structure's list, and are given only where an element's atoms differ by 0.05 e or more.", "A Bader charge is not an oxidation state: in a salt it's usually smaller, and in an alloy it also counts how the atoms share the space.", "Our own script averages the atoms' charges, and gives any maximum of the density on a bond between two like atoms of a non-metal or metalloid to those atoms.", "Electrons between the atoms, as in an electride, count as an atom's unless the density has a maximum there.", "The values leave out spin–orbit coupling.", "The remaining notes are on the crystal's structure and ground state.", "r²SCAN puts the magnetic metals Cr, Fe and Co too low in energy beside many of their compounds, so one that has been made can seem unstable, most of all where that element is among its competing phases.", "r²SCAN can give a metal moments that are too large, or that the real one lacks, and can choose the wrong order."], "structure": {"cell": {"a": 4.957, "c": 24.326}, "sites": [["Zr", "3a", 0, 0, 0], ["Zr", "3a", 0, 0, 0.1275], ["Zr", "3a", 0, 0, 0.5065], ["W", "3a", 0, 0, 0.6288], ["Fe", "3a", 0, 0, 0.3147], ["Fe", "3a", 0, 0, 0.8156], ["Fe", "9b", 0.1671, 0.8329, 0.8997], ["Fe", "9b", 0.1675, 0.8325, 0.3975]], "relaxed_in": "r²SCAN", "starting_structure": "a calculated one from the Alexandria database"}, "values": {"mean_charges_e": {"Zr": 1.4, "W": -0.28, "Fe": -0.49}, "charges_of_unlike_sites_e": {"Zr1": 1.48, "Zr2": 1.33, "Zr3": 1.38, "Fe1": -0.31, "Fe2": -0.68, "Fe3": -0.45, "Fe4": -0.53}, "mean_basin_volumes_Å3": {"Zr": 13.9, "W": 19.6, "Fe": 13.9}}, "ground_state": {"method": "r²SCAN", "program": "our DFT code", "energy_above_hull_meV_per_atom": 84, "magnetic_order": "ferrimagnetic"}, "run_times": {"this_property": ["Our DFT code, r²SCAN single point with Bader charges (12 atoms, 512 k-points, spin-polarised): 72 s on 16 vCPUs (AMD EPYC)."]}}